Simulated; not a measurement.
{"formula": "ZnS", "space_group": "P3m1", "property": "elastic stiffness", "method": {"name": "r²SCAN, from the stresses under strains of about 1% with the atoms relaxed, at 0 K", "program": "dft", "known_error": "In our tests of r²SCAN on semiconductors and insulators without moments, the bulk modulus was typically 6% from the measured one (167 crystals), and the shear modulus 4%, mostly too high (57)."}, "notes": ["The constants are the independent ones, in Voigt's notation, with x along a and y in the plane of a and b.", "The first three moduli are a polycrystal's, as Hill's means of Reuss's and Voigt's bounds, and they give the sound speeds and the Debye temperature. The hydrostatic bulk modulus is a single crystal's, in the limit of zero pressure. The minimum conductivity is Cahill's estimate of what vibrations alone would carry in the same solid fully disordered, at high temperature, and isn't the crystal's.", "An elastically stable crystal can still have unstable vibrations.", "The remaining notes are on the crystal's structure and ground state.", "The gap in r²SCAN is typically 20 to 30% too narrow, by our tests."], "values": {"bulk_modulus_GPa": 78.4, "shear_modulus_GPa": 35.6, "young_modulus_GPa": 92.7, "poisson_ratio": 0.3, "elastically_stable": true, "elastic_constants_GPa": {"C11": 129, "C12": 59.7, "C13": 45.0, "C33": 148, "C44": 30.4, "C14": 0.0}, "density_g_per_cm3": 4.13, "hydrostatic_bulk_modulus_GPa": 78.4, "bulk_modulus_bounds_GPa": [78.4, 78.4], "shear_modulus_bounds_GPa": [35.0, 36.2], "universal_anisotropy_index": 0.18, "bulk_over_shear_modulus": 2.2, "young_moduli_along_x_y_z_GPa": [97.2, 97.2, 127], "linear_compressibilities_along_x_y_z_per_TPa": [4.31, 4.31, 4.14], "longitudinal_sound_speed_km_per_s": 5.52, "transverse_sound_speed_km_per_s": 2.93, "mean_sound_speed_km_per_s": 3.28, "debye_temperature_K": 362, "minimum_lattice_thermal_conductivity_W_per_m_K": 0.87}, "measured": ["Measured on ZnS (phase not stated): Debye temperature 336 K.", "Measured on ZnS (phase not stated): Debye temperature 315 K (calorimetric, low-temperature limit).", "Measured on ZnS (zincblende, F-43m): Debye temperature 315 K.", "Measured on ZnS (F-43m): Poisson's ratio 0.32 (295 K, Voigt-Reuss-Hill average of measured elastic constants).", "Measured on ZnS (sphalerite, F-43m): Poisson's ratio 0.29 (CVD material).", "Measured on ZnS (phase not stated): Poisson's ratio 0.29 (CVD).", "Measured on ZnS (phase not stated): Young's modulus 74.5 GPa (CVD).", "Measured on ZnS (phase not stated): Young's modulus 75 GPa (CVD material).", "Measured on ZnS (phase not stated): bulk modulus 77.1 GPa.", "Measured on ZnS (cubic, F-43m): bulk modulus 78 GPa (293 K, polycrystal average from single-crystal data).", "Measured on ZnS (sphalerite, F-43m): bulk modulus 77.1 GPa (298 K, adiabatic, from single-crystal constants).", "Measured on ZnS (α, P63mc): density 4.087 g/cm³.", "Measured on ZnS (phase not stated): density 4.088 g/cm³ (single crystal, 300 K).", "Measured on ZnS (phase not stated): density 4.1 g/cm³ (Ag-activated, small amount).", "Measured on ZnS (sphalerite, F-43m): longitudinal speed of sound 5.38 km/s (isotropic polycrystalline average).", "Measured on ZnS (F-43m): longitudinal speed of sound 5.4 km/s (from the elastic moduli and density).", "Measured on ZnS (phase not stated): shear modulus 31 GPa (polycrystal, 298 K).", "Measured on ZnS (cubic, F-43m): shear modulus 33 GPa (polycrystal, 293 K).", "Measured on ZnS (sphalerite, F-43m): shear modulus 32.3 GPa.", "Measured on ZnS (F-43m): transverse speed of sound 2.78 km/s (from the shear modulus and density).", "Measured on ZnS (sphalerite, F-43m): transverse speed of sound 2.56 km/s (mean value for mineral).", "Measured on ZnS (sphalerite, F-43m): transverse speed of sound 2.56 km/s."], "structure": {"cell": {"a": 3.809, "c": 43.621}, "sites": [["Zn", "1a", 0, 0, 0], ["Zn", "1a", 0, 0, 0.143], ["Zn", "1a", 0, 0, 0.286], ["Zn", "1a", 0, 0, 0.5715], ["Zn", "1a", 0, 0, 0.7145], ["Zn", "1b", "1/3", "2/3", 0.0714], ["Zn", "1b", "1/3", "2/3", 0.2145], ["Zn", "1b", "1/3", "2/3", 0.4288], ["Zn", "1b", "1/3", "2/3", 0.643], ["Zn", "1b", "1/3", "2/3", 0.8572], ["Zn", "1c", "2/3", "1/3", 0.3573], ["Zn", "1c", "2/3", "1/3", 0.5002], ["Zn", "1c", "2/3", "1/3", 0.7858], ["Zn", "1c", "2/3", "1/3", 0.9287], ["S", "1a", 0, 0, 0.0535], ["S", "1a", 0, 0, 0.1966], ["S", "1a", 0, 0, 0.3395], ["S", "1a", 0, 0, 0.625], ["S", "1a", 0, 0, 0.7679], ["S", "1b", "1/3", "2/3", 0.125], ["S", "1b", "1/3", "2/3", 0.2681], ["S", "1b", "1/3", "2/3", 0.4824], ["S", "1b", "1/3", "2/3", 0.6966], ["S", "1b", "1/3", "2/3", 0.9108], ["S", "1c", "2/3", "1/3", 0.4108], ["S", "1c", "2/3", "1/3", 0.5537], ["S", "1c", "2/3", "1/3", 0.8393], ["S", "1c", "2/3", "1/3", 0.9822]], "relaxed_in": "r²SCAN", "starting_structure": "a calculated one from the Materials Project"}, "ground_state": {"method": "r²SCAN", "program": "dft", "energy_above_hull_meV_per_atom": 0, "magnetic_order": "none"}, "run_times": {"this_property": ["r²SCAN relaxation in a fixed cell for the elastic constants, 5 runs (28 atoms, 64 k-points): from 14 s (1 step) to 54 s (3 steps) on 16 vCPUs (AMD EPYC), summing to 3.6 min."]}}